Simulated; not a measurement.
{"material": "amorphous Hf₇₂Al₂₈ oxynitride with 50% N", "nominal_atomic_percent": {"Al": 11.25, "Hf": 28.94, "N": 29.9, "O": 29.9}, "how_its_cells_were_made": "The learned potential PET-MAD-S 1.6 cooled 6 melts of about 97 atoms (starting temperature 4300 to 4500 K) at 94 to 99 K/ps, with its pressure corrected to DFT's, to 45% of their starting temperature, and then to 300 K in a few ps. VASP, in r²SCAN+rVV10 without spin, then relaxed each glass's atoms and volume at 0 K. Springs kept the hot anions from pairing. So fast a quench leaves more disorder than a real glass has, and the composition may really crystallise or unmix.", "cell": "Number 6 of 6. One cell's values scatter about the glass's.", "atoms_in_the_cell": {"Al": 11, "Hf": 28, "N": 29, "O": 29}, "structure": {"method": "A learned potential's quench, last relaxed in r²SCAN+rVV10 by our DFT code.", "cubic_cell_side_angstrom": 10.695, "positions_angstrom": {"Al": [[1.69, 10.41, 6.99], [8.0, 7.62, 6.06], [7.34, 1.09, 2.53], [0.36, 8.18, 5.34], [8.44, 0.39, 0.11], [3.92, 6.23, 2.66], [5.02, 2.41, 7.32], [2.41, 2.22, 2.02], [2.48, 2.32, 8.73], [6.24, 9.09, 0.24], [7.78, 3.53, 0.6]], "Hf": [[9.57, 9.08, 2.33], [10.41, 2.99, 3.74], [5.42, 7.17, 8.34], [10.56, 5.13, 9.18], [0.07, 2.58, 0.49], [7.39, 2.5, 5.64], [2.88, 4.6, 0.02], [4.66, 0.24, 4.63], [7.69, 4.84, 8.29], [2.49, 2.42, 5.42], [9.89, 2.2, 8.16], [0.68, 5.86, 2.0], [5.25, 3.69, 2.98], [3.25, 8.93, 1.47], [6.79, 10.64, 7.7], [8.33, 5.71, 3.27], [8.6, 7.52, 10.68], [6.09, 8.47, 3.37], [5.98, 5.47, 5.65], [0.77, 10.32, 10.54], [3.28, 7.81, 5.77], [0.09, 5.34, 5.96], [5.82, 5.68, 0.41], [2.21, 7.15, 9.07], [3.72, 9.94, 9.02], [9.53, 10.67, 5.95], [5.13, 1.52, 0.11], [1.49, 10.47, 3.68]], "N": [[1.49, 3.87, 1.54], [2.79, 8.7, 7.56], [3.92, 6.18, 9.58], [9.51, 4.14, 7.42], [1.17, 6.01, 10.55], [6.58, 4.25, 9.91], [7.03, 6.54, 7.21], [7.06, 1.75, 0.76], [4.69, 10.14, 0.27], [4.8, 8.91, 4.91], [7.07, 4.8, 1.88], [10.29, 5.09, 3.73], [2.66, 0.37, 5.53], [7.28, 7.14, 4.39], [6.25, 3.77, 6.9], [8.31, 1.27, 7.27], [2.35, 8.9, 10.25], [3.27, 2.83, 7.23], [6.53, 7.42, 10.16], [1.57, 1.15, 0.76], [8.99, 6.31, 9.22], [5.83, 1.06, 6.18], [4.23, 4.85, 1.46], [9.94, 1.04, 9.93], [9.52, 6.96, 1.83], [1.36, 1.84, 3.51], [10.12, 9.57, 4.24], [4.68, 5.34, 4.06], [4.84, 7.68, 1.94]], "O": [[9.67, 7.11, 5.84], [8.82, 0.25, 1.93], [7.43, 8.77, 1.61], [9.25, 3.66, 10.14], [7.97, 9.37, 6.51], [0.99, 3.18, 9.25], [4.13, 2.48, 4.33], [2.3, 6.94, 2.42], [2.14, 0.51, 8.66], [9.37, 2.95, 1.94], [6.75, 2.33, 3.63], [9.18, 1.7, 4.74], [7.64, 4.44, 4.77], [3.56, 2.8, 10.05], [9.66, 9.25, 0.1], [1.03, 5.97, 7.81], [0.26, 9.36, 6.75], [5.41, 9.13, 8.15], [3.33, 10.38, 2.84], [0.35, 1.14, 6.89], [0.89, 9.45, 1.87], [0.8, 3.55, 5.49], [4.4, 6.4, 6.7], [4.21, 2.18, 1.81], [1.5, 6.65, 5.45], [6.29, 10.53, 3.28], [7.29, 10.16, 9.8], [5.16, 1.12, 8.73], [1.89, 8.75, 4.59]]}}, "density": {"method": "The volume that VASP's r²SCAN+rVV10 gave after the learned potential's quench.", "known_error": "It was 4% from the measured density (root mean square) in 45 oxide glasses and dense films.", "g_per_cm3": 8.37}, "thermal_conductivity": {"method": "Calculated by the harmonic theory of Allen and Feldman, in r²SCAN+rVV10 without spin, by our plane-wave PAW DFT code. That relaxed the cell's atoms again at its volume, to 0.003 eV/Å, and found its force constants by perturbation theory, at 500 eV and Γ. They were interpolated to 4×4×4 wavevectors, with the long-ranged forces of the Born charges. A mode's diffusivity sums its couplings to the others by the heat flux, and we gave that sum's delta function a Gaussian's standard deviation of 1.3 meV, which is four spacings of the lower half of the modes. The modes have Bose–Einstein statistics, and the structure is frozen at every temperature. Anharmonicity, the long free paths of sound waves, any electrons' heat and a film's interfaces are left out.", "known_error": "It usually reads low, and it failed its check on films. For about 55 bulk oxide glasses at room temperature, it gave a median 0.8 of the measured value, and 0.65 to 1.1 for eight in ten. About a quarter of those were measured as diffusivities, which we multiplied by our own heat capacities. For 19 oxide and nitride films the median was 0.8 too, but that range was 0.5 to 1.6, and it predicted the changes between one laboratory's films no better than assuming none. In–Zn and In–Ga–Zn oxides read 0.45 to 0.75, and no oxide of Hf or Zr could be checked. Other temperatures are nearly unchecked, and the cold values can be much lower still, as Si₃N₄'s was at 100 K.", "at_300_k_w_per_m_k": 0.754, "along_x_y_and_z_at_300_k_w_per_m_k": [0.751, 0.778, 0.734], "by_temperature_w_per_m_k": {"100 K": 0.364, "150 K": 0.497, "200 K": 0.606, "250 K": 0.691, "300 K": 0.754, "400 K": 0.837, "500 K": 0.885, "600 K": 0.914}}, "dielectric_response": {"method": "Perturbation theory in r²SCAN+rVV10 by our DFT code, on a shifted 2×2×2 mesh, with the ions' part from the harmonic modes at Γ. One soft mode can dominate that part in a cell.", "known_error": "These weren't themselves checked against measurements. In 356 oxide cells both constants were a median 2% above those of a method in VASP, whose static constant erred by about 25% against measured oxides. That one was 1.6 to 1.8 times too high for five of nine films with much La or Zr, and only 0.4 to 0.6 of the four highest measured constants, those of Nb₂O₅, SrTa₂O₆, LaLuO₃ and a bismuth borate.", "electronic_dielectric_constant": 5.32, "static_dielectric_constant": 19.6, "mean_born_charges_e": {"Al": 2.93, "Hf": 4.72, "N": -3.12, "O": -2.55}}, "run_times": ["r²SCAN+rVV10 relaxation, perturbation theory with a field and Allen–Feldman sums in our DFT code (97 atoms): 1,057 s on 16 vCPUs (AMD EPYC)."]}